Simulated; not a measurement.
{"formula": "Li6CoBr6Cl2", "space_group": "R-3m", "property": "orbital make-up of the electronic states", "method": {"name": "r²SCAN+U (U = 2.3 eV on Co), with Löwdin's projections of the states", "program": "our DFT code", "known_error": "In our tests on eleven compounds of Cr to Ni, VASP's U, which acts on other orbitals than our DFT code's, gave the d states 1 to 9 points more of the valence edge, in one made the lowest empty state another band's, and moved the d states' centre up by up to 0.4 eV and the anion's p down by up to 0.6 in the five where those were compared, while another choice of orbitals often changes a share by 10 to 60% of itself."}, "notes": ["Our DFT code projects the states on free atoms' orbitals, made orthogonal by Löwdin's method, and our own script averages over energy, so counts and shares are approximate.", "A shell's centre is the mean energy of the middle 80% of its filled states, over all its element's atoms, and its marks are the means around their 10% and 90% points. Its count includes its share of the bonds, so a formally empty shell has one too.", "Energies are from the valence-band top, and states are counted down to −12 eV, or −17 for Br 4p and Cl 3p. A shell may have gaps between its marks, so its centre is a mean and needn't be a level. Weight in a distant band can pull a mark far out, and the centre too.", "The U lowers the filled states of the shell that it acts on and raises the empty ones, so these figures depend on its size.", "The shares of the highest filled and the lowest empty state are means over any states that are degenerate with them. Those within 0.3 eV can differ, since a flatter band nearby can outweigh that state.", "The rest of the states lies in shells that aren't named, such as most elements' outer s, or in no orbital, as between the atoms. Most metals' empty p shells aren't projected on, so their neighbours' counts and shares take in part of that weight.", "These states are calculated without spin–orbit coupling, which would split Br 4p.", "The remaining notes are on the crystal's structure and ground state.", "In our tests on five chlorides and bromides, the gap in r²SCAN with a U was up to 1.5 eV too narrow.", "r²SCAN+U can choose the wrong magnetic order, or give one to a crystal that really has none.", "With a U, an order of the d orbitals can distort a crystal far more than it really does."], "caution": "The crystal's structure or ground state is in some doubt; see the notes after the results.", "structure": {"cell": {"a": 7.609, "c": 18.573}, "sites": [["Li", "9d", 0.5, 0, 0.5], ["Li", "9e", 0.5, 0, 0], ["Co", "3a", 0, 0, 0], ["Br", "18h", 0.1621, 0.8379, 0.0806], ["Cl", "6c", 0, 0, 0.2496]], "relaxed_in": "r²SCAN+U (U = 2.3 eV on Co)", "starting_structure": "a calculated one, made by putting other elements into a structure from the Materials Project or the Crystallography Open Database and relaxing it with the learned potential PET-OMat"}, "values": {"filled_shells": {"Co 3d": {"electrons_per_atom": 7.3, "centre_eV": -3.28, "lower_mark_eV": -4.8, "upper_mark_eV": -0.8}, "Br 4p": {"electrons_per_atom": 5.7, "centre_eV": -1.8, "lower_mark_eV": -3.4, "upper_mark_eV": -0.6}, "Cl 3p": {"electrons_per_atom": 5.8, "centre_eV": -1.94, "lower_mark_eV": -3.1, "upper_mark_eV": -0.9}}, "shares_within_0.3_eV_of_the_valence_band_top_percent": {"Br 4p": 87, "Co 3d": 11, "Cl 3p": 1, "the rest": 1}, "shares_within_0.3_eV_of_the_conduction_band_bottom_percent": {"Co 3d": 95, "Br 4p": 3, "the rest": 2}, "shares_of_the_highest_filled_state_percent": {"Br 4p": 88, "Co 3d": 11}, "shares_of_the_lowest_empty_state_percent": {"Co 3d": 95, "Br 4p": 3, "the rest": 2}}, "ground_state": {"method": "r²SCAN+U", "program": "our DFT code", "energy_above_hull_meV_per_atom": 15, "magnetic_order": "antiferromagnetic"}, "notes_on_the_results": {"notes": ["The remaining notes are on the crystal's structure and ground state.", "The crystal's structure is within 0.1 Å of space group Fm-3m.", "The crystal's relaxation began in space group Fm-3m with 15 atoms in the primitive cell, and didn't keep that symmetry.", "The electrons with a U may settle in several states, and this is the lowest that a search found in this cell."]}, "run_times": {"this_property": ["Our DFT code, r²SCAN+U single point with density of states (30 atoms, 48 k-points, 384-point k-mesh for the density of states, spin-polarised): 2.0 min on 16 vCPUs (Intel Xeon)."]}}